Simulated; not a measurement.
{"formula": "Cs5PdO2Se", "space_group": "P4/mmm", "property": "band gap", "method": {"name": "HSE06, without phonons or spin–orbit coupling", "program": "dft", "known_error": "In our tests HSE06 and r²SCAN disagreed on which magnets are half-metals, as on Co₂MnSi and Co₂FeSi, and we have no test of one spin's gap against measurement."}, "notes": ["HSE06 exaggerates a metal's splitting of the spins, and can make a half-metal of one that really has no such gap, or no moments.", "The calculation keeps the crystal's symmetry, so it could miss a gap that needs orbitals or charges to order, or atoms to pair.", "Spin–orbit coupling, which is left out, can open a gap in a partly filled 4d or 5d shell.", "The remaining notes are on the crystal's structure and ground state.", "r²SCAN+rVV10 can give a metal moments that are too large, or that the real one lacks, and can choose the wrong order."], "caution": "The crystal's structure or ground state is in some doubt; see the notes after the results.", "values": {"band_gap_eV": 0.0, "gap_of_one_spin_eV": 2.75, "sizes_of_the_largest_moments_within_atomic_spheres_μB": {"Pd": 0.43, "O": 0.27}}, "structure": {"cell": {"a": 5.78, "c": 9.677}, "sites": [["Cs", "1a", 0, 0, 0], ["Cs", "4i", 0, 0.5, 0.2624], ["Pd", "1b", 0, 0, 0.5], ["O", "2g", 0, 0, 0.3004], ["Se", "1c", 0.5, 0.5, 0]], "relaxed_in": "r²SCAN+rVV10", "starting_structure": "a calculated one from the Alexandria database"}, "ground_state": {"method": "r²SCAN+rVV10", "program": "dft", "energy_above_hull_meV_per_atom": 26, "band_gap_eV": 0.0, "magnetic_order": "ferromagnetic", "kind_of_order_is_decided_in_this_method": false}, "notes_on_the_results": {"notes": ["It is a half-metal in HSE06: the majority spin has a gap of 2.75 eV, with the Fermi level about 1.4 eV above the gap's lower edge.", "In r²SCAN+rVV10 it is a half-metal too.", "The remaining notes are on the crystal's structure and ground state.", "The magnetic order is undecided, since the lowest states are too close to rank with confidence."]}, "run_times": {"this_property": ["HSE06 single point with band energies (9 atoms, 75 k-points, bands at 6 k-points, spin-polarised): 5.7 min on 16 vCPUs (Intel Xeon).", "HSE06 single point with band energies (9 atoms, 75 k-points, bands at 6 k-points, spin-polarised): 3.9 min on 32 vCPUs (Intel Xeon).", "PBEsol+U single point, 2 runs (9 atoms, 8 k-points, spin-polarised): 8 to 10 s each on 4 vCPUs (Intel Xeon).", "PBEsol+U search for the lowest filling of the orbitals (9 atoms, 8 k-points, spin-polarised, light settings): 80 s on 4 vCPUs (Intel Xeon).", "PBEsol+U single point (9 atoms, 8 k-points, spin-polarised): 10 s on 4 vCPUs (Intel Xeon).", "Together these used 3.7 vCPU-hours."]}}